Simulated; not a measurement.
{"formula": "Mg6RhIr2", "space_group": "P-3m1", "property": "plasma frequency and Fermi velocity", "method": {"name": "r²SCAN", "program": "The DFT code and BoltzTraP2 26.3.1", "known_error": "In our tests on 28 metals, its plasma frequencies missed the measured ones by 13% in the median and were mostly too high, most of all in the magnets Fe and FeSn, at 1.7 and 2.6 times the measured."}, "notes": ["BoltzTraP2 interpolated the bands from 415 irreducible k-points. The sums over the Fermi surface are at 300 K, without spin–orbit coupling. The plasma frequency is Drude's, unscreened. All electrons are taken to have one mean free path λ, which isn't calculated. Correlations that make electrons heavier are left out."], "structure": {"cell": {"a": 4.487, "c": 8.43}, "sites": [["Mg", "2c", 0, 0, 0.2972], ["Mg", "2d", "1/3", "2/3", 0.0904], ["Mg", "2d", "1/3", "2/3", 0.432], ["Rh", "1a", 0, 0, 0], ["Ir", "2d", "1/3", "2/3", 0.7562]], "relaxed_in": "r²SCAN", "starting_structure": "a calculated one from the Alexandria database"}, "values": {"plasma_frequency_eV": 4.84, "rms_fermi_velocity_1e5_m_per_s": 6.82, "resistivity_times_mean_free_path_1e-16_ohm_m2": 15.0, "lowest_plasma_frequency_eV": 4.14, "highest_plasma_frequency_eV": 5.15, "resistivity_times_mean_free_path_along_best_axis_1e-16_ohm_m2": 13.6, "resistivity_times_mean_free_path_along_worst_axis_1e-16_ohm_m2": 19.1}, "ground_state": {"method": "r²SCAN", "program": "dft", "energy_above_hull_meV_per_atom": 22, "magnetic_order": "none"}, "notes_on_the_results": {"notes": ["The plasma frequency is 5.15 eV in the ab plane and 4.14 along c, with a root mean square of 4.84. On their own k-mesh, these sums have 0.31 states per eV and atom at the Fermi level.", "The resistivity times λ is 13.6 × 10⁻¹⁶ Ω m² in the ab plane and 19.1 along c, with a harmonic mean of 15.0."]}, "run_times": {"this_property": ["r²SCAN single point with band energies (9 atoms, 375 k-points, bands at 69 k-points): 15 s on 4 vCPUs (AMD EPYC).", "r²SCAN single point with band energies, 4 runs (9 atoms, 375 k-points): from 5 s (bands at 192 k-points) to 12 s (bands at 320 k-points) on 16 vCPUs (AMD EPYC), summing to 38 s.", "BoltzTraP2, band interpolation and Boltzmann transport, 3 runs (9 atoms, 4 bands): from 8 s (69 irreducible k-points) to 12 s (415 irreducible k-points) on 4 vCPUs (AMD EPYC), summing to 28 s.", "Together these used 13 vCPU-minutes."]}}